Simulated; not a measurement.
{"formula": "OsO2", "space_group": "P4_2/mnm", "property": "relaxed structure and ground state", "method": {"name": "r²SCAN+rVV10", "program": "dft", "spin_orbit_shift_from": {"band gap": "r²SCAN+rVV10+SOC", "formation energy": "r²SCAN+rVV10+SOC"}, "in_general": "The crystal is relaxed with density functional theory in a plane-wave PAW code, using r²SCAN+rVV10, with spin. That is r²SCAN, a meta-GGA functional, with the nonlocal rVV10 term for dispersion forces. DFT starts from a learned potential's guess (PET-MAD or PET-OMat) where that lies near the starting structure, and from the starting structure too where the guess goes far. A few collinear magnetic orders are tried wherever a moment survives, and the relaxation keeps the starting symmetry unless such an order lowers it. All this is at 0 K, for perfectly ordered crystals, without zero-point energy, spin–orbit coupling or a Hubbard U."}, "structure": {"cell": {"a": 4.452, "c": 3.192}, "sites": [["Os", "2a", 0, 0, 0], ["O", "4f", 0.3083, 0.3083, 0]], "relaxed_in": "r²SCAN+rVV10", "starting_structure": "a measured one from the Crystallography Open Database", "before_relaxation": {"space_group": "P4_2/mnm", "cell": {"a": 4.5, "c": 3.184}, "sites": [["Os", "2a", 0, 0, 0], ["O", "4f", 0.3081, 0.3081, 0]]}}, "values": {"volume_Å3_per_atom": 10.54, "density_g_per_cm3": 11.67, "formation_energy_eV_per_atom": -1.086, "cohesive_energy_eV_per_atom": 5.85, "band_gap_eV": 0.0, "formation_energy_with_spin_orbit_eV_per_atom": -1.112, "band_gap_with_spin_orbit_eV": 0.0, "magnetic_order": "none"}, "measured": ["Measured at an unlisted temperature: a = 4.500 Å and c = 3.184 Å (Baur and Khan, Acta Crystallographica B, 1971; COD 9007542). The relaxed volume is 1.9% smaller. In the measured cell, the relaxed fractional coordinates put every atom within 0.01 Å of its measured place."], "notes_on_the_results": {"notes": ["Relaxed OsO₂: space group P4_2/mnm, 6 atoms in the primitive cell, 10.54 Å³ per atom, 11.67 g/cm³", "Neighbours: Os has 6 O (2 at 1.94 and 4 at 2.00 Å) [OsO₆ octahedron, angles 74 to 106°]. O has 3 Os (1 at 1.94 and 2 at 2.00 Å). The shortest Os–Os distance is 3.19 Å.", "Formation energy: −1.086 eV per atom, from hcp Os (space group P6_3/mmc) and O₂ molecules.", "Magnetism: no moments.", "This is the lowest state found from eight collinear starts. On the structure relaxed from parallel spins, rougher runs with fewer k-points give the states these energies in meV per Os, by the share of Os–Os pairs that are opposed: no moments, 0; all at 3.53 Å (0.3 μB on Os), +1.9.", "Band gap (r²SCAN+rVV10): none, so it is a metal. The density of states at the Fermi level, averaged over about 0.1 eV, is 0.35 per eV per atom.", "In r²SCAN+rVV10 it is a metal with spin–orbit coupling and without it. The coupling lowers the density of states at the Fermi level by 0.03 per eV per atom, to 0.32.", "In r²SCAN+rVV10 the coupling lowers the formation energy by 0.026 eV per atom, to −1.112."]}, "run_times": {"this_calculation": ["r²SCAN+rVV10 single point, 13 runs: from 4 s (6 atoms, 300 k-points, light settings) to 11 s (12 atoms, 160 k-points, spin-polarised, light settings) on 4 vCPUs (AMD EPYC), summing to 78 s.", "r²SCAN+rVV10 single point (12 atoms, 192 k-points, spin-polarised, light settings): 13 s on 16 vCPUs (Intel Xeon).", "r²SCAN+rVV10 relaxation (6 atoms, 588 k-points, 7 steps): 7 s on 4 vCPUs (AMD EPYC).", "r²SCAN+rVV10 relaxation, 2 runs (6 atoms, 588 k-points, spin-polarised, 2 steps): 8 to 9 s each on 16 vCPUs (Intel Xeon).", "r²SCAN+rVV10 single point with band energies (6 atoms, 686 k-points, bands at 312 k-points): 7 s on 4 vCPUs (AMD EPYC).", "r²SCAN+rVV10 single point with density of states (6 atoms, 441 k-points, 3,528-point k-mesh for the density of states): 5 s on 4 vCPUs (AMD EPYC).", "r²SCAN+rVV10+SOC single point with density of states (6 atoms, 441 k-points, 3,528-point k-mesh for the density of states): 17 s on 16 vCPUs (Intel Xeon).", "Together these used 19 vCPU-minutes."]}}